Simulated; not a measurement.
{"formula": "WB", "space_group": "I4_1/amd", "property": "the thermal expansion, the Grüneisen parameter, and the volume and bulk modulus when warm", "method": {"name": "quasi-harmonic phonons, starting from the crystal as relaxed in r²SCAN", "program": "The DFT code; the learned potential PET-OMAD; the learned potential PET-MAD; the learned potential PET-OMat", "settings": {"functional": "PBEsol", "axes": false}, "run_in": "PBEsol", "by_quantity": ["bulk modulus: PBEsol, Reuss's bound at 300 K, on the crystal relaxed again in that", "Grüneisen parameter: PBEsol, quasi-harmonic to first order, at 300 K, on the crystal relaxed again in that", "heat capacity: PBEsol, quasi-harmonic to first order, at constant pressure, with the electrons' part, if any, at 300 K, on the crystal relaxed again in that", "linear thermal expansion: PBEsol, quasi-harmonic to first order, at 300 K, on the crystal relaxed again in that; a mean over directions", "mean linear thermal expansion: PBEsol, quasi-harmonic to first order, on the crystal relaxed again in that; a mean over directions"], "in_general": "Phonons at a few wavevectors are calculated with the crystal pulled and pushed, after relaxing it in the chosen functional. Grüneisen's relation gives the expansion, at the volume of 0 K. Further anharmonicity and magnetic disorder are left out. For 50 simple crystals at 300 K, PBEsol and r²SCAN were typically 5–10% off measurement, and one time in ten a quarter off (Adachi, 2009; Corruccini and Gniewek, 1961; others). The DFT code gives the forces and stresses. Our own scripts take the compliance and the phonons by finite differences, and sum over the modes. Learned potentials, on structures that they relaxed, usually guide the choice of wavevectors and swelling.", "caveats": ["Learned potentials only chose its wavevectors and screened its stability.", "This first-order formula was chosen here over the full quasi-harmonic one because it matched measured expansions better, and this crystal may have been among those compared."]}, "values": {"mean_linear_thermal_expansion_at_300_K_by_PBEsol_in_10⁻⁶/K": 5.4, "mean_linear_thermal_expansion_from_300_to_1000_K_by_PBEsol_in_10⁻⁶/K": 6.5, "mean_Grüneisen_parameter_at_300_K_by_PBEsol": 1.88, "thermal_pressure_coefficient_at_300_K_by_PBEsol_in_MPa/K": 5.76, "Reuss_bulk_modulus_at_300_K_by_PBEsol_in_GPa": "350.0 (and 360.0 at 0 K without vibrations)", "heat_capacity_at_constant_pressure_at_300_K_by_PBEsol_in_J/(K·mol_of_atoms)": 19.2, "volume_at_300_K_with_vibrations_by_PBEsol_in_Å³_per_atom": "10.34 (and 10.26 without them)", "mean_linear_thermal_expansion_at_300_K_in_the_full_quasi-harmonic_approximation_by_PBEsol_in_10⁻⁶/K": 5.6, "share_of_the_positive_part_of_the_expansion_at_300_K_that_modes_with_a_negative_Grüneisen_parameter_cancel_by_PBEsol_in_%": 0}, "structure": {"origin_choice": 2, "cell": {"a": 3.129, "c": 16.891}, "sites": [["W", "8e", 0, 0.25, 0.0719], ["B", "8e", 0, 0.25, 0.2188]], "relaxed_in": "r²SCAN", "starting_structure": "a measured one from the Crystallography Open Database"}, "notes_on_the_results": {"notes": ["Thermal expansion, quasi-harmonic to first order, in the DFT code with PBEsol, after relaxing the crystal again in that method, to 10.26 Å³ per atom. The phonons are frozen waves at 2 special wavevectors, in supercells of up to 32 atoms, with the crystal pulled and pushed by up to 0.8%. The wavevectors were chosen by the learned potentials PET-OMAD and PET-MAD, which give 6.7 and 6.3 × 10⁻⁶/K for the mean coefficient, on structures that the potentials relaxed and DFT didn't. In our tests such a set typically missed a denser one's mean coefficient by 1%, and one time in ten by 4%.", "At 300 K the mean linear coefficient is 5.4 × 10⁻⁶/K. The mean coefficient is 2.6 at 100 K, 4.4 at 200 K, 6.0 at 400 K, 6.4 at 500 K, 6.7 at 700 K, 6.9 at 1000 K and 7.1 at 1300 K, and averages 6.5 from 300 to 1000 K. The modes and the stiffness are kept as at 0 K, so a real crystal's coefficient usually rises further when hot.", "At 300 K the coefficient is the mean Grüneisen parameter, 1.88, times the heat capacity, 3.06 J/(K cm³), over three times the bulk modulus, 353.6 GPa by Reuss's bound, all at the volume that zero-point motion gives at 0 K. The first two multiply to the thermal pressure coefficient, by which the pressure rises at fixed volume: 5.76 MPa/K. The full quasi-harmonic approximation, which lets the crystal soften as it swells and here, as a simplification, takes each frequency as a straight line in the strain, gives 5.6 × 10⁻⁶/K, which is no surer.", "The lower half of the modes, at 154 cm⁻¹ on average and with 99% of their kinetic energy on W, have a Grüneisen parameter of 1.99, and add 3.6 × 10⁻⁶/K to the mean coefficient. For the upper half (574 cm⁻¹, 99% on B) those are 1.71 and 1.8. In our test, a finer set of wavevectors typically moved such a parameter by under 0.1, but by up to 0.4, and a frequency by up to 6%. No mode at these wavevectors has a negative Grüneisen parameter.", "Zero-point motion changes the static crystal's volume by +0.52%, and warming to 300 K by a further +0.29%, which makes 10.34 Å³ per atom. That takes the bulk modulus from the static crystal's 360.0 GPa to 350.0. The heat capacity at 300 K is 19.0 J/(K·mol of atoms) at constant volume, and 19.2 at constant pressure. Of each, 0.2 is the electrons'.", "The calculated modes' frequencies follow, in cm⁻¹ at the volume of 0 K, with each one's Grüneisen parameter under an even pressure in brackets. At q = (1/4, 0, 1/4), which stands for 50.0% of the zone: 96 (1.65), 100 (1.81), 118 (1.88), 132 (1.93), 137 (1.89), 140 (1.77), 146 (1.96), 171 (2.07), 171 (2.28), 178 (1.90), 197 (2.01), 205 (1.81), 464 (1.91), 478 (1.87), 483 (1.72), 520 (1.71), 538 (1.92), 576 (1.75), 585 (1.58), 596 (1.62), 630 (1.41), 632 (1.53), 637 (1.91), 680 (1.73). At q = (1/2, 1/4, 1/4), which stands for 50.0% of the zone: 114 (2.57), 115 (2.55), 139 (1.98), 151 (1.88), 153 (2.05), 157 (1.97), 165 (1.95), 166 (1.98), 177 (1.96), 182 (1.95), 185 (2.03), 195 (1.81), 467 (1.89), 477 (1.81), 480 (1.82), 485 (1.76), 574 (1.81), 614 (1.53), 616 (1.52), 644 (1.48), 646 (1.44), 649 (1.68), 652 (1.65), 660 (1.78). Here q is in the reciprocal axes of the conventional cell.", "In DFT the crystal is stable at the wavevectors that were calculated, near the volume that zero-point motion gives it, and hasn't been tested elsewhere. The electrons are smeared by 0.25 eV, which can hide an instability that comes from states near the Fermi level. The crystal is stable throughout the zone in the learned potentials PET-OMAD, PET-MAD and PET-OMat, on structures that the potentials relaxed and DFT didn't. Left out are defects, melting and other changes of phase, and any anharmonicity beyond the modes' shift with strain."], "on_the_method": {"caveats": ["The wavevectors were chosen by the learned potentials PET-OMAD and PET-MAD, which give 6.7 and 6.3 × 10⁻⁶/K for the mean coefficient, on structures that the potentials relaxed and DFT didn't. In our tests such a set typically missed a denser one's mean coefficient by 1%, and one time in ten by 4%.", "For the upper half (574 cm⁻¹, 99% on B) those are 1.71 and 1.8. In our test, a finer set of wavevectors typically moved such a parameter by under 0.1, but by up to 0.4, and a frequency by up to 6%."]}}, "run_times": {"this_calculation": ["PBEsol single point, 14 runs (8 atoms): from 5 s (100 k-points) to 11 s (1,024 k-points) on 4 vCPUs (Intel Xeon), summing to 2.2 min.", "PBEsol single point, 40 runs (32 atoms): from 13 s (90 k-points) to 52 s (96 k-points) on 16 vCPUs, summing to 18 min.", "PBEsol relaxation (8 atoms, 576 k-points, 6 steps): 13 s on 4 vCPUs (Intel Xeon).", "The learned potential PET-OMAD, relaxation, and quasi-harmonic phonons in supercells (8-atom unit cell): 97 s on 4 vCPUs (AMD EPYC).", "The learned potential PET-MAD, relaxation, and quasi-harmonic phonons in supercells (8-atom unit cell): 2.1 min on 4 vCPUs (AMD EPYC).", "The learned potential PET-OMat, relaxation, and quasi-harmonic phonons in supercells (8-atom unit cell): 98 s on 4 vCPUs (AMD EPYC).", "Together these used 5.4 vCPU-hours."]}}